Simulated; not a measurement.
{"formula": "Ca2NbPt3Ge4", "space_group": "P-4m2", "property": "orbital make-up of the electronic states", "method": {"name": "r²SCAN, with Löwdin's projections of the states", "program": "our DFT code", "known_error": "In our tests on 61 crystals, our DFT code and VASP agreed within 0.05 eV on a centre and 1 point on a share nine times in ten, but another choice of orbitals often changes a share by 10 to 60% of itself, and typically moves a centre by 0.1 eV, or by 0.3 for an early metal's d and 0.7 for a metal's p."}, "notes": ["Our DFT code projects the states on free atoms' orbitals, made orthogonal by Löwdin's method, and our own script averages over energy, so counts and shares are approximate.", "A shell's centre is the mean energy of the middle 80% of its filled states, over all its element's atoms, and its marks are the means around their 10% and 90% points. Its count includes its share of the bonds, so a formally empty shell has one too.", "Energies are from the Fermi level, and states are counted down to −12 eV, or −17 for Nb 4d, Ge 4s and Ge 4p. A shell may have gaps between its marks, so its centre is a mean and needn't be a level. Weight in a distant band can pull a mark far out, and the centre too.", "Densities of states are of both spins, and are converged to about 5%, except beside narrow peaks and in dips. Those at the Fermi level are averaged over about 0.1 eV, so beside a steep edge they take in its tail.", "The rest of the states lies in shells that aren't named, such as most elements' outer s, or in no orbital, as between the atoms. Most metals' empty p shells aren't projected on, so their neighbours' counts and shares take in part of that weight.", "The empty d shell of Ca is projected on for the shares, and not for the counts.", "The d shell of Ca is wide enough to take in part of the neighbours' states, so its weight at the Fermi level can be too high.", "These states are calculated without spin–orbit coupling, which would split Pt 5d."], "values": {"filled_shells": {"Nb 4d": {"electrons_per_atom": 4.4, "centre_eV": -2.2, "lower_mark_eV": -6.1, "upper_mark_eV": -0.5}, "Pt 5d": {"electrons_per_atom": 9.0, "centre_eV": -3.89, "lower_mark_eV": -5.7, "upper_mark_eV": -1.8}, "Ge 4s": {"electrons_per_atom": 1.5, "centre_eV": -8.98, "lower_mark_eV": -11.3, "upper_mark_eV": -2.7}, "Ge 4p": {"electrons_per_atom": 3.1, "centre_eV": -3.53, "lower_mark_eV": -6.7, "upper_mark_eV": -0.7}}, "states_at_the_fermi_level_per_eV_per_atom": 0.38, "mean_states_per_eV_per_atom_in_ranges_from_the_fermi_level": {"−1.5 to 0 eV": 0.51, "−0.3 to 0 eV": 0.35, "0 to 0.3 eV": 0.39, "0 to 1.5 eV": 0.44}, "shares_at_the_fermi_level_percent": {"Ge 4p": 31, "Pt 5d": 23, "Nb 4d": 22, "Ca 3d": 11, "Ge 4s": 5, "the rest": 8}, "states_at_the_fermi_level_per_eV_per_atom_of_its_element": {"Ca 3d": 0.21, "Nb 4d": 0.86, "Pt 5d": 0.29, "Ge 4s": 0.046, "Ge 4p": 0.3}}, "structure": {"cell": {"a": 4.176, "c": 10.976}, "sites": [["Ca", "2g", 0, 0.5, 0.2555], ["Nb", "1a", 0, 0, 0], ["Pt", "1b", 0.5, 0.5, 0], ["Pt", "2g", 0, 0.5, 0.627], ["Ge", "1c", 0.5, 0.5, 0.5], ["Ge", "1d", 0, 0, 0.5], ["Ge", "2g", 0, 0.5, 0.8563]], "relaxed_in": "r²SCAN", "starting_structure": "a calculated one from the Alexandria database"}, "ground_state": {"method": "r²SCAN", "program": "our DFT code", "energy_above_hull_meV_per_atom": 57, "magnetic_order": "none"}, "notes_on_the_results": {"notes": ["Within 1.5 eV of the Fermi level the density of states, per eV and atom and averaged over about 0.1 eV, is highest (0.60) at −0.75 eV. Within 1.5 eV of the Fermi level it is lowest (0.26) at +1.05 eV."]}, "run_times": {"this_property": ["Our DFT code, r²SCAN single point with density of states, 2 runs (10 atoms, 324 k-points, 1,536-point k-mesh for the density of states): 33 to 35 s each on 16 vCPUs (AMD EPYC).", "Of these, the runs added for the analysis of the shells (methods run: r²SCAN) used 8.8 vCPU-minutes.", "Of these, the runs added for the analysis of the Fermi level (methods run: r²SCAN) used 9.3 vCPU-minutes.", "A calculation may also rest on runs that weren't added for it."]}}